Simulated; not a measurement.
{"formula": "BaMoO3", "space_group": "Cm", "property": "band gap and magnetic moments under pressure", "method": {"name": "r²SCAN+U (U = 2.7 eV on Mo), from cells of slightly less and more volume with the shape and atoms relaxed, at 0 K", "program": "dft", "known_error": "In our tests of r²SCAN on nine mostly stiff crystals without moments, the gap's dE/d ln V was on average 1.0 eV from the measured one and its dE/dP 7 meV per GPa, though a soft crystal's error per GPa can be many times that, and those tests say nothing of a magnet's slopes."}, "notes": ["The remaining notes are on the crystal's structure and ground state.", "The gap in r²SCAN+U may be too narrow, but a U on Mo or W can also open a gap in a crystal that is really a metal.", "r²SCAN+U can choose the wrong magnetic order, or give one to a crystal that really has none.", "With a U, an order of the d orbitals can distort a crystal far more than it really does."], "caution": "Some of these results are doubtful; see the notes after them.", "values": {"gap_slope_with_pressure_meV_per_GPa": -20.5, "gap_slope_with_log_volume_eV": 2.25, "least_direct_gap_slope_with_log_volume_eV": 1.9, "log_moment_slope_with_log_volume": 0.87, "hydrostatic_bulk_modulus_GPa": 110}, "structure": {"cell": {"a": 10.257, "b": 5.889, "c": 8.019, "beta": 115.58}, "sites": [["Ba", "2a", 0, 0, 0], ["Ba", "2a", 0.2111, 0, 0.6348], ["Ba", "2a", 0.429, 0, 0.2773], ["Mo", "2a", 0.592, 0, 0.7829], ["Mo", "2a", 0.7151, 0, 0.1356], ["Mo", "2a", 0.8324, 0, 0.4936], ["O", "2a", 0.4947, 0, 0.9573], ["O", "2a", 0.7038, 0, 0.6361], ["O", "2a", 0.9329, 0, 0.3142], ["O", "4b", 0.1905, 0.2698, 0.3091], ["O", "4b", 0.234, 0.2636, 0.9662], ["O", "4b", 0.4606, 0.2539, 0.6392]], "relaxed_in": "r²SCAN+U (U = 2.7 eV on Mo)", "starting_structure": "a calculated one from the Open Quantum Materials Database"}, "ground_state": {"method": "r²SCAN+U", "program": "dft", "energy_above_hull_meV_per_atom": 107, "band_gap_eV": 0.86, "magnetic_order": "antiferromagnetic"}, "notes_on_the_results": {"notes": ["With 2% less and more volume (steps of 0.02 in ln V), and the shape and atoms relaxed, in the same magnetic order, the pressure changes by +2.31 and −2.08 GPa, which is a bulk modulus of 110 GPa. Each 1% of volume changes a by 0.33%, b by 0.37% and c by 0.35%, and the angles too.", "The r²SCAN+U gap changes by −45 meV when squeezed and by +46 meV when stretched, so dE/d ln V is 2.25 eV and dE/dP is −20.5 meV per GPa.", "The least direct gap changes by −38 meV when squeezed and by +38 meV when stretched, so its dE/d ln V is 1.90 eV and its dE/dP is −17.3 meV per GPa.", "The integral of the spin density's size, which is 0.34 μB per atom, changes by −1.73% when squeezed and by +1.74% when stretched, so d ln m/d ln V is 0.87.", "Its elastic constants didn't settle whether the structure is mechanically stable, and these results are for it with its symmetry kept.", "The remaining notes are on the crystal's structure and ground state.", "The crystal's relaxation began in space group R-3m with 15 atoms in the primitive cell, and didn't keep that symmetry.", "The crystal lies 107 meV per atom above another structure of this formula, one built by analogy with a form of SrMoO₃, in space group P4/mmm.", "Another structure of this formula, one from the Materials Project in space group P4/mmm, lies 87 meV per atom below the crystal.", "A U works against bonds between atoms of Mo or W, and favours moments in their place: in our tests with r²SCAN, it removed the pairs of MoO₂'s measured structure, and took the real La₂Mo₂O₇ from 9 to 67 meV per atom above the hull. This crystal has such bonds, so its energy above the hull is probably too high. Here such atoms have moments and lie near enough to bond, so those moments, the structure and any gap may be false."]}, "run_times": {"this_property": ["r²SCAN+U relaxation in a fixed cell, 7 runs (30 atoms, 108 k-points, spin-polarised): from 43 s (1 step) to 3.2 min (9 steps) on 16 vCPUs (AMD EPYC), summing to 14 min.", "r²SCAN+U single point with band energies, 3 runs (30 atoms, 108 k-points, bands at 45 k-points, spin-polarised): 65 to 70 s each on 16 vCPUs (AMD EPYC), summing to 3.4 min.", "Together these used 4.6 vCPU-hours."]}}